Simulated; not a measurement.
{"formula": "Sr6Zn5Ga", "space_group": "Cmmm", "property": "plasma frequency and Fermi velocity", "method": {"name": "r²SCAN", "program": "The DFT code and BoltzTraP2 26.3.1", "known_error": "In our tests on 28 metals, its plasma frequencies missed the measured ones by 13% in the median and were mostly too high, most of all in the magnets Fe and FeSn, at 1.7 and 2.6 times the measured."}, "notes": ["BoltzTraP2 interpolated the bands from 1785 irreducible k-points. The sums over the Fermi surface are at 300 K, without spin–orbit coupling. The plasma frequency is Drude's, unscreened. All electrons are taken to have one mean free path λ, which isn't calculated. Correlations that make electrons heavier are left out."], "values": {"plasma_frequency_eV": 3.6, "rms_fermi_velocity_1e5_m_per_s": 4.62, "resistivity_times_mean_free_path_1e-16_ohm_m2": 19.7, "lowest_plasma_frequency_eV": 3.51, "highest_plasma_frequency_eV": 3.65, "resistivity_times_mean_free_path_along_best_axis_1e-16_ohm_m2": 18.9, "resistivity_times_mean_free_path_along_worst_axis_1e-16_ohm_m2": 20.5}, "structure": {"cell": {"a": 5.484, "b": 16.462, "c": 7.793}, "sites": [["Sr", "4k", 0, 0, 0.2504], ["Sr", "8n", 0, 0.3338, 0.2503], ["Zn", "2b", 0.5, 0, 0], ["Zn", "4i", 0, 0.1675, 0], ["Zn", "4j", 0, 0.1645, 0.5], ["Ga", "2c", 0.5, 0, 0.5]], "relaxed_in": "r²SCAN", "starting_structure": "a calculated one from the Alexandria database"}, "ground_state": {"method": "r²SCAN", "program": "dft", "energy_above_hull_meV_per_atom": 46, "magnetic_order": "none"}, "notes_on_the_results": {"notes": ["The plasma frequency is 3.65 eV along c, 3.64 along b and 3.51 along a, with a root mean square of 3.60. On their own k-mesh, these sums have 0.68 states per eV and atom at the Fermi level.", "The resistivity times λ is 18.9 × 10⁻¹⁶ Ω m² along c, 19.6 along b and 20.5 along a, with a harmonic mean of 19.7."]}, "run_times": {"this_property": ["r²SCAN single point with band energies, 9 runs (12 atoms, 144 k-points): from 11 s (bands at 45 k-points) to 81 s (bands at 1,785 k-points) on 16 vCPUs (AMD EPYC), summing to 4.7 min.", "BoltzTraP2, band interpolation and Boltzmann transport, 5 runs (12 atoms, 9 bands): from 4 s (45 irreducible k-points) to 20 s (1,785 irreducible k-points) on 4 vCPUs (AMD EPYC), summing to 44 s.", "Together these used 78 vCPU-minutes."]}}